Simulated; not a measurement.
{"formula": "C10H8CdN2O4S", "space_group": "P-42_1m", "property": "band gap", "method": {"name": "HSE06, without phonons or spin–orbit coupling, but for the values that name the coupling", "program": "dft", "known_error": "In our tests on 150 semiconductors to which it gave 1 to 4 eV, HSE06 missed the measured gap by 0.3 eV on average, and was up to about 1 eV too narrow in ionic ones."}, "values": {"band_gap_eV": 3.4, "gap_type": "direct", "valence_top_at": "M", "conduction_bottom_at": "M", "least_direct_gap_eV": 3.4, "band_gap_with_spin_orbit_eV": 3.4}, "structure": {"cell": {"a": 6.857, "c": 11.794}, "sites": [["N", "2c", 0, 0.5, 0.155], ["N", "2c", 0, 0.5, 0.7564], ["H", "4e", 0.2127, 0.7127, 0.164], ["H", "4e", 0.2115, 0.7115, 0.7493], ["H", "4e", 0.2228, 0.7228, 0.3711], ["H", "4e", 0.2224, 0.7224, 0.5397], ["Cd", "2c", 0, 0.5, 0.9592], ["C", "2c", 0, 0.5, 0.3929], ["C", "2c", 0, 0.5, 0.5185], ["C", "4e", 0.1186, 0.6186, 0.2132], ["C", "4e", 0.1183, 0.6183, 0.6985], ["C", "4e", 0.1227, 0.6227, 0.3305], ["C", "4e", 0.1228, 0.6228, 0.5809], ["O", "8f", 0.0166, 0.8268, 0.9256], ["S", "2a", 0, 0, 0]], "relaxed_in": "r²SCAN+rVV10", "starting_structure": "a measured one from the Crystallography Open Database"}, "ground_state": {"method": "r²SCAN+rVV10", "program": "dft", "energy_above_hull_meV_per_atom": 237, "band_gap_eV": 2.22, "magnetic_order": "none"}, "notes_on_the_results": {"notes": ["The valence bands are as high at A, to within 0.01 eV.", "Spin–orbit coupling doesn't change the gap in r²SCAN on this structure, and so is taken not to change HSE06's."]}, "run_times": {"this_property": ["HSE06 single point with band energies (52 atoms, 18 k-points, bands at 4 k-points): 55 s on 16 vCPUs (AMD EPYC).", "r²SCAN single point (52 atoms, 16 k-points): 25 s on 4 vCPUs (AMD EPYC).", "r²SCAN single point (52 atoms, 64 k-points): 18 s on 16 vCPUs (AMD EPYC).", "r²SCAN single point with band energies, 3 runs (52 atoms, 16 k-points): from 14 s (bands at 9 k-points) to 23 s (bands at 34 k-points) on 16 vCPUs (AMD EPYC), summing to 55 s.", "r²SCAN+SOC single point with band energies (52 atoms, 16 k-points, with a search for the band edges over many further k-points): 2.3 min on 16 vCPUs (AMD EPYC).", "Together these used 72 vCPU-minutes.", "Of these, the runs added for a study of the band edges with spin–orbit coupling (methods run: r²SCAN, r²SCAN+SOC) used 57 vCPU-minutes.", "A calculation may also rest on runs that weren't added for it."]}}